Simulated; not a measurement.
{"formula": "Pt7GaGe2Bi2", "space_group": "I4/mmm", "property": "plasma frequency and Fermi velocity", "method": {"name": "r²SCAN", "program": "The DFT code and BoltzTraP2 26.3.1", "known_error": "In our tests on 28 metals, its plasma frequencies missed the measured ones by 13% in the median and were mostly too high, most of all in the magnets Fe and FeSn, at 1.7 and 2.6 times the measured."}, "notes": ["BoltzTraP2 interpolated the bands from 11760 irreducible k-points. The sums over the Fermi surface are at 300 K, without spin–orbit coupling. The plasma frequency is Drude's, unscreened. All electrons are taken to have one mean free path λ, which isn't calculated. Correlations that make electrons heavier are left out."], "structure": {"cell": {"a": 3.924, "c": 30.403}, "sites": [["Pt", "2a", 0, 0, 0], ["Pt", "4e", 0, 0, 0.1957], ["Pt", "8g", 0, 0.5, 0.0654], ["Ga", "2b", 0, 0, 0.5], ["Ge", "4e", 0, 0, 0.1158], ["Bi", "4e", 0, 0, 0.2895]], "relaxed_in": "r²SCAN", "starting_structure": "a calculated one from the Alexandria database"}, "values": {"plasma_frequency_eV": 4.56, "rms_fermi_velocity_1e5_m_per_s": 5.58, "resistivity_times_mean_free_path_1e-16_ohm_m2": 14.9, "lowest_plasma_frequency_eV": 2.92, "highest_plasma_frequency_eV": 5.18, "resistivity_times_mean_free_path_along_best_axis_1e-16_ohm_m2": 11.9, "resistivity_times_mean_free_path_along_worst_axis_1e-16_ohm_m2": 30.1}, "ground_state": {"method": "r²SCAN", "program": "dft", "energy_above_hull_meV_per_atom": 87, "magnetic_order": "none"}, "notes_on_the_results": {"notes": ["The plasma frequency is 5.18 eV in the ab plane and 2.92 along c, with a root mean square of 4.56. On their own k-mesh, these sums have 0.50 states per eV and atom at the Fermi level.", "The resistivity times λ is 11.9 × 10⁻¹⁶ Ω m² in the ab plane and 30.1 along c, with a harmonic mean of 14.9."]}, "run_times": {"this_property": ["r²SCAN single point with band energies (12 atoms, 200 k-points, bands at 40 k-points): 36 s on 4 vCPUs (Intel Xeon).", "r²SCAN single point with band energies, 29 runs (12 atoms, 200 k-points): from 12 s (bands at 218 k-points) to 2.0 min (bands at 905 k-points) on 16 vCPUs, summing to 24 min.", "BoltzTraP2, band interpolation and Boltzmann transport, 5 runs (12 atoms): from 5 s (10 bands, 40 irreducible k-points) to 18 s (11 bands, 1,419 irreducible k-points) on 4 vCPUs (Intel Xeon), summing to 44 s.", "BoltzTraP2, band interpolation and Boltzmann transport, 2 runs (12 atoms, 11 bands): 54 s (3,927 irreducible k-points) and 12 min (11,760 irreducible k-points) on 32 vCPUs (AMD EPYC).", "Together these used 14 vCPU-hours."]}}